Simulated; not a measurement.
{"formula": "Na2MoO2F4", "space_group": "P2_1/c", "property": "Bader charges", "method": {"name": "r²SCAN, with Bader's analysis of the density", "program": "our DFT code", "known_error": "In our tests on over 100 crystals, our DFT code's and VASP's mean charges of an element differed by 0.01 e in the median, and by about 0.3 e at most, in perchlorates, where our DFT code's match a calculation with all the electrons."}, "notes": ["Sites are numbered by element in the order of the structure's list, and are given only where an element's atoms differ by 0.05 e or more.", "A Bader charge is not an oxidation state: in a salt it's usually smaller, and in an alloy it also counts how the atoms share the space.", "Our own script averages the atoms' charges, and gives any maximum of the density on a bond between two like atoms of a non-metal or metalloid to those atoms.", "The remaining notes are on the crystal's structure and ground state.", "In a wide-gap oxide of Ti, V, Nb, Ta, Mo or W, the gap in r²SCAN is typically 0 to 15% below the measured edge of absorption, by our tests."], "structure": {"cell": {"a": 5.483, "b": 5.68, "c": 16.327, "beta": 91.35}, "sites": [["Na", "4e", 0.2276, 0.2233, 0.119], ["Na", "4e", 0.2399, 0.7205, 0.7492], ["Mo", "4e", 0.2783, 0.2219, 0.3824], ["O", "4e", 0.1685, 0.2368, 0.4785], ["O", "4e", 0.4503, 0.6309, 0.6108], ["F", "4e", 0.0159, 0.5339, 0.1644], ["F", "4e", 0.0863, 0.0169, 0.8374], ["F", "4e", 0.3554, 0.172, 0.2563], ["F", "4e", 0.409, 0.5917, 0.8879]], "relaxed_in": "r²SCAN", "starting_structure": "a calculated one from the Materials Cloud three-dimensional crystals database, as copied in the data set Massive Atomic Diversity"}, "values": {"mean_charges_e": {"Na": 0.91, "Mo": 2.93, "O": -0.87, "F": -0.75}, "charges_of_unlike_sites_e": {"F1": -0.78, "F2": -0.72, "F3": -0.81, "F4": -0.7}, "mean_basin_volumes_Å3": {"Na": 8.2, "Mo": 8.9, "O": 18.9, "F": 15.1}}, "ground_state": {"method": "r²SCAN", "program": "our DFT code", "energy_above_hull_meV_per_atom": 0, "magnetic_order": "none"}, "notes_on_the_results": {"notes": ["The basins leave out 3% of the cell, where the density is under 0.001 electrons per bohr³."]}, "run_times": {"this_property": ["Our DFT code, r²SCAN single point with Bader charges (36 atoms, 105 k-points): 23 s on 16 vCPUs (AMD EPYC)."]}}